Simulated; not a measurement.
{"material": "amorphous Sb₂S₃", "nominal_atomic_percent": {"S": 60.0, "Sb": 40.0}, "how_its_cells_were_made": "A learned potential (a NEP) cooled 6 melts of about 100 atoms (starting temperature 1200 K) at 0.7 K/ps, under 0.3 GPa, and another, PET-MAD, annealed them. VASP, in r²SCAN+rVV10 without spin, then relaxed each glass's atoms and volume at 0 K. The melts were cooled under a load, which was chosen to bring six trial glasses near their measured densities. So fast a quench leaves more disorder than a real glass has, and the composition may really crystallise or unmix.", "cell": "Number 5 of 6. One cell's values scatter about the glass's.", "atoms_in_the_cell": {"S": 60, "Sb": 40}, "structure": {"method": "A learned potential's quench, last relaxed in r²SCAN+rVV10 by our DFT code.", "cubic_cell_side_angstrom": 14.152, "positions_angstrom": {"S": [[13.63, 2.79, 7.5], [4.39, 5.54, 5.81], [4.92, 8.71, 7.58], [8.31, 12.59, 1.82], [6.35, 11.59, 5.0], [2.25, 0.05, 3.31], [3.31, 8.46, 4.45], [11.91, 10.89, 4.07], [13.04, 4.02, 2.78], [4.29, 13.82, 6.44], [4.69, 4.92, 10.11], [6.56, 7.68, 10.49], [7.39, 4.58, 4.1], [1.94, 0.33, 9.03], [10.55, 5.58, 8.74], [2.29, 7.71, 10.34], [4.42, 2.49, 3.42], [10.21, 3.31, 4.97], [3.2, 12.74, 11.74], [12.28, 1.48, 10.41], [0.21, 10.18, 11.84], [0.45, 9.23, 6.38], [4.89, 2.17, 12.63], [8.58, 9.52, 4.39], [1.39, 4.03, 10.59], [4.72, 11.7, 0.77], [2.07, 10.99, 8.71], [11.99, 11.91, 9.62], [10.84, 0.48, 3.11], [13.46, 3.91, 13.28], [9.11, 0.07, 9.5], [9.93, 9.24, 10.78], [8.74, 3.61, 10.73], [2.66, 8.07, 1.07], [6.68, 11.12, 9.77], [13.32, 6.99, 11.83], [7.66, 0.64, 5.26], [8.4, 6.58, 13.01], [2.29, 5.41, 2.86], [0.4, 12.65, 5.73], [0.68, 13.3, 0.32], [13.63, 9.32, 0.98], [1.69, 2.68, 0.99], [9.4, 9.3, 0.98], [6.1, 1.54, 9.21], [3.97, 5.39, 13.87], [3.46, 3.14, 7.47], [6.96, 12.72, 12.53], [11.62, 12.22, 13.07], [13.8, 7.35, 3.73], [13.88, 6.19, 8.07], [9.15, 11.48, 7.31], [7.05, 3.78, 0.87], [10.31, 3.2, 0.4], [7.31, 5.24, 7.63], [11.54, 6.7, 0.56], [11.09, 8.34, 6.49], [1.66, 10.83, 2.93], [11.09, 0.18, 6.67], [6.28, 7.51, 1.82]], "Sb": [[5.54, 13.83, 4.32], [2.26, 10.92, 6.24], [10.96, 8.64, 4.02], [5.47, 4.67, 2.51], [12.98, 0.45, 8.34], [8.81, 12.13, 4.95], [13.21, 3.82, 9.74], [7.42, 10.17, 2.2], [6.06, 3.76, 6.13], [4.7, 7.7, 13.99], [14.05, 5.98, 1.65], [12.61, 2.41, 0.9], [12.39, 8.96, 13.03], [5.95, 4.36, 12.82], [14.13, 8.26, 9.83], [6.39, 13.56, 0.64], [1.95, 2.96, 3.42], [7.18, 8.99, 8.52], [8.84, 6.87, 1.24], [7.93, 8.85, 12.15], [8.85, 2.05, 3.38], [2.71, 0.42, 0.89], [3.95, 2.54, 10.19], [1.69, 10.28, 0.51], [11.23, 4.91, 12.97], [3.67, 12.75, 9.3], [12.03, 1.61, 4.93], [7.41, 13.0, 8.2], [0.23, 12.79, 2.87], [5.0, 11.22, 12.46], [10.04, 11.78, 11.15], [2.3, 1.21, 6.73], [12.8, 10.94, 6.4], [5.45, 7.7, 5.4], [9.06, 3.66, 8.29], [1.68, 6.64, 4.98], [13.51, 12.5, 11.53], [11.86, 5.95, 6.71], [7.67, 1.41, 11.08], [2.57, 5.6, 9.04]]}}, "density": {"method": "The volume that VASP's r²SCAN+rVV10 gave after the learned potential's quench.", "known_error": "It was about 4% under the measured density in 32 chalcogenide glasses and films.", "g_per_cm3": 3.98}, "thermal_conductivity": {"method": "Calculated by the harmonic theory of Allen and Feldman, in r²SCAN+rVV10 without spin, by our plane-wave PAW DFT code. That relaxed the cell's atoms again at its volume, to 0.003 eV/Å, and found its force constants by perturbation theory, at 300 eV and Γ. They were interpolated to 4×4×4 wavevectors, with the long-ranged forces of the Born charges. A mode's diffusivity sums its couplings to the others by the heat flux, and we gave that sum's delta function a Gaussian's standard deviation of 0.46 meV, which is four spacings of the lower half of the modes. The modes have Bose–Einstein statistics, and the structure is frozen at every temperature. Anharmonicity, the long free paths of sound waves, any electrons' heat and a film's interfaces are left out.", "known_error": "It usually reads low, and it failed its check on changes. For about 35 chalcogenide glasses and films at room temperature, it gave a median of about 0.75 of the measured value, and 0.6 to 1.15 for eight in ten. Most bulk selenides read about 0.7, as did Ge₂Sb₂Te₅, the best-measured film, while one laboratory's films and two Te-rich glasses mostly read high. It followed the changes among bulk Ge–Ga–Se glasses, but among like tellurides it did worse than assuming none. Other temperatures are unchecked, and many such glasses soften or crystallise below 600 K.", "cautions": ["Some of these results are doubtful; see the notes after them."], "at_300_k_w_per_m_k": 0.227, "along_x_y_and_z_at_300_k_w_per_m_k": [0.227, 0.234, 0.22], "by_temperature_w_per_m_k": {"100 K": 0.174, "150 K": 0.2, "200 K": 0.214, "250 K": 0.222, "300 K": 0.227, "400 K": 0.232, "500 K": 0.234, "600 K": 0.236}, "notes_on_the_results": {"cautions": ["In this cell, some interpolated modes away from Γ are imaginary, and are left out."]}}, "dielectric_response": {"method": "Perturbation theory in r²SCAN+rVV10 by our DFT code, on one shifted k-point, with the ions' part from the harmonic modes at Γ. One soft mode can dominate that part in a cell.", "known_error": "These weren't checked against measurements, and defect levels in a quenched cell's gap can inflate them. In 99 chalcogenide cells the electronic constant was a median 6% above that of a method in VASP, and the static one 9%.", "electronic_dielectric_constant": 7.76, "static_dielectric_constant": 67.0, "mean_born_charges_e": {"S": -2.12, "Sb": 3.17}}, "run_times": ["r²SCAN+rVV10 relaxation, perturbation theory with a field and Allen–Feldman sums in our DFT code (100 atoms): 684 s on 16 vCPUs (AMD EPYC)."]}